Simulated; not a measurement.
{"formula": "TiCoPt", "space_group": "Cmcm", "property": "plasma frequency and Fermi velocity", "method": {"name": "r²SCAN", "program": "The DFT code and BoltzTraP2 26.3.1", "known_error": "In our tests on 28 metals, its plasma frequencies missed the measured ones by 13% in the median and were mostly too high, most of all in the magnets Fe and FeSn, at 1.7 and 2.6 times the measured."}, "notes": ["BoltzTraP2 interpolated the bands from 1469 irreducible k-points. The sums over the Fermi surface are at 300 K, without spin–orbit coupling. The plasma frequency is Drude's, unscreened. All electrons are taken to have one mean free path λ, which isn't calculated. Correlations that make electrons heavier are left out.", "These are the figures of the magnetic order that is given, and can change much with that order.", "The remaining notes are on the crystal's structure and ground state.", "r²SCAN puts the magnetic metals Cr, Fe and Co too low in energy beside many of their compounds, so one that has been made can seem unstable, most of all where that element is among its competing phases.", "r²SCAN can give a metal moments that are too large, or that the real one lacks, and can choose the wrong order."], "structure": {"cell": {"a": 3.725, "b": 11.405, "c": 3.883}, "sites": [["Ti", "4c", 0, 0.1049, 0.25], ["Co", "4c", 0, 0.7485, 0.25], ["Pt", "4c", 0, 0.4129, 0.25]], "relaxed_in": "r²SCAN", "starting_structure": "a calculated one from the Alexandria database"}, "values": {"plasma_frequency_eV": 3.71, "rms_fermi_velocity_1e5_m_per_s": 3.74, "resistivity_times_mean_free_path_1e-16_ohm_m2": 14.5, "lowest_plasma_frequency_eV": 1.94, "highest_plasma_frequency_eV": 4.94, "resistivity_times_mean_free_path_along_best_axis_1e-16_ohm_m2": 8.18, "resistivity_times_mean_free_path_along_worst_axis_1e-16_ohm_m2": 43.9}, "ground_state": {"method": "r²SCAN", "program": "dft", "energy_above_hull_meV_per_atom": 59, "magnetic_order": "antiferromagnetic"}, "notes_on_the_results": {"notes": ["The plasma frequency is 4.94 eV along a, 3.62 along c and 1.94 along b, with a root mean square of 3.71. On their own k-mesh, these sums have 0.52 states per eV and atom at the Fermi level.", "The resistivity times λ is 8.18 × 10⁻¹⁶ Ω m² along a, 16.0 along c and 43.9 along b, with a harmonic mean of 14.5."]}, "run_times": {"this_property": ["r²SCAN single point with band energies, 11 runs (12 atoms, 768 k-points, spin-polarised): from 31 s to 69 s (both of those: bands at 367 k-points) on 16 vCPUs, summing to 8.1 min.", "BoltzTraP2, band interpolation and Boltzmann transport, 4 runs (12 atoms, 20 bands): from 8 s (90 irreducible k-points) to 19 s (1,469 irreducible k-points) on 4 vCPUs (AMD EPYC), summing to 43 s.", "Together these used 2.2 vCPU-hours."]}}